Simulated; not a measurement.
{"title": "Next cycle's ligand exchange, on α-cristobalite SiO₂(101) with 4.9 single silanols per nm²: first YCp₃ binds at O–H and loses Cp as CpH; then H₂O replaces the grafted group's Cp with OH, releasing CpH (twice); and in this step ZnEt₂ binds at the grafted group's O–H and loses Et as C₂H₆", "sort": "next cycle's ligand exchange", "process": "Steps of this sort occur in a precursor's half-cycle of atomic layer deposition. These molecules and this surface are one of many combinations that were calculated for comparison, and need not be a working process.", "equation": "Y–O–H* + ZnEt₂ → Y–O–ZnEt* + C₂H₆", "notation": "A star marks what is bound to the surface. The atoms before a grafted atom count the surface's hydrogens that its ligands have taken, and it may be bonded to more. Cp is cyclopentadienyl and Et is ethyl.", "surface": "α-cristobalite SiO₂(101) with 4.9 single silanols per nm², carrying the product of O–H* + YCp₃ → O–Y(C₅H₅)₂* + CpH, and then of O–Y(C₅H₅)₂* + H₂O → O–Y(C₅H₅)(OH)* + CpH, and then of O–Y(C₅H₅)(OH)* + H₂O → O–Y(OH)₂* + CpH. As first prepared, its Y atom was bonded to three O and one OH of the face's own", "molecules": ["YCp₃, tris(cyclopentadienyl)yttrium", "H₂O, water", "ZnEt₂, diethylzinc (DEZ)", "C₂H₆, ethane"], "series": [{"series": "on α-cristobalite SiO₂(101) with 4.9 single silanols per nm², at a grafted M–OH: ZnEt₂ binds at O–H and loses Et as C₂H₆", "what_changes": "the hydroxide or amide that is grafted beneath", "here": "Y(OH)₂"}], "method": {"slab": "The slab was cut from the bulk crystal, with two sheets of tetrahedra. Its lowest layers are held at the bulk's places, and their cut bonds are capped with H. Its top was annealed with the learned potential PET-MAD-S 1.6, and r²SCAN+rVV10 then chose among several forms. The cell has r²SCAN+rVV10's own lattice constants. For this record DFT relaxed all but the 40 held atoms of the slab's 116 (YSi₃₂H₁₇O₆₆), in a periodic cell of 12.86 by 12.86 Å at 99° (1.63 nm²) that is 27.5 Å high. Any DFT that went into making the slab beforehand, as for its lattice constants, was done in our DFT code, another plane-wave PAW code.", "dft": "Plane-wave PAW DFT in VASP 6.6.1, with a cutoff of 500 eV, the Γ point alone, Gaussian smearing of 0.01 eV and a dipole correction. Each gas is one molecule in a box, at the same cutoff. The PAW datasets are VASP's C_GW_new, H_GW, O_GW_new, Si, Y_sv and Zn_GW, whose projectors are applied in real space on slabs. Structures were converged on r²SCAN+rVV10's own forces, to 0.03 eV/Å unless a doubt says otherwise, by our optimiser, in which a learned potential only chooses the next point. Each energy is then a single point from a fresh start, with its total moment held at a whole number. Where a closed shell on a slab had orbitals that polarise easily, or a narrow gap, a start with opposed moments was tried too, and a triplet if that won, if the gap was narrow or, in r²SCAN+rVV10, if one atom had filled and empty levels close together. A molecule with a small gap was tried at other total moments. Other methods began from r²SCAN+rVV10's moments, and on a slab kept an open shell's total. The lowest state is given, and that search can miss a lower one. The values in HSE06-D3(BJ), rev-vdW-DF2 and RPBE are such single points on r²SCAN+rVV10's structures, and not those methods' own minima or saddles. RPBE has no dispersion term, so can put a state that dispersion binds, as it does a large adsorbed molecule, far too high. Short launches in RPBE start each run, seed its spins, and print the charges of r²SCAN+rVV10's orbitals, which they then hold still. Their energies and forces, of which VASP can warn, aren't used.", "search": "Paths were searched with the potential PET-MAD (PET-MAD-S 1.6, learned from r²SCAN without spin), with D3(BJ) added. From 2 choices of reacting atoms it relaxed 288 poses with the bonds half made, tried to climb from 33 of them to saddles, and drove the bonds from 20 other starts, and found 45 paths, repeats included. A second learned potential made 192 further searches for saddles and relaxed 200 poses of the adsorbed gas. The path that is given began as the second potential's proposal. 10 of the lowest paths were then tried in DFT. The record gives one that runs downhill from the gas if there is one, and otherwise the lowest, preferring those without side reactions. Each saddle has a negative curvature in DFT, and was followed down on both sides. A lower path, or another reaction altogether, may exist. Any barrier between the gas and the path's start wasn't searched for in DFT.", "zero_point_terms": "They are harmonic, from the vibrations of 18 atoms at and around the reacting bonds, with all the others held. Each is for r²SCAN+rVV10's own states, and needn't suit a method whose value is between others. DFT's are from central differences of 0.03 Å, which soften the turning of an X–H, so that a free H₂'s or HF's reads up to about 200i cm⁻¹. "}, "known_errors": ["This sort of step missed our check against measurements. Against 4 measured apparent activation energies, of silanes with silica's OH and of water with Al–CH₃, with zero-point terms added, r²SCAN+rVV10 was off by 0.27 eV on average (31% of their mean size), and too low in 2. On the same structures the error was 0.26 eV (30%) in HSE06-D3(BJ), 0.28 eV (33%) in rev-vdW-DF2, 0.48 eV (56%) in RPBE. Of 5 differences over 0.3 eV between those cases, r²SCAN+rVV10 had the right sign in 3, and was off by 0.45 eV (55%) on average. One reference was measured in supercritical CO₂, and one is our slope through two measured rates. No barrier of a metal precursor, or on a nitride, was checked. As a rough test of energies, one molecule's ligand exchanges in r²SCAN+rVV10 released this share of a whole cycle's measured heat, which includes the film's condensation: 72% for Al₂O₃. These checks, and any counts of repeated searches, are from calculations in our DFT code, another code. On our DFT code's structures for 81 cases, VASP's barriers and energies differed from that code's by a mean 0.016 eV in r²SCAN+rVV10 (1.4% of their mean size), by 0.009 eV or less in HSE06-D3(BJ) and RPBE (under 1%), and by 0.031 eV in rev-vdW-DF2 (3%). In the 38 quickest of 64 cases that were repeated whole, r²SCAN+rVV10's values differed by a median 0.013 eV (1%). But three of those searches ended with another path or site, and had values up to fourfold, or 1.5 eV, apart.", "In 97 random steps of this kind, searched with one potential, a second search with twice the tries found a path more than 0.1 eV lower, or one with no barrier, in 16, where barriers averaged 0.9 eV. Three slower ones hadn't ended, and neither search can find a mechanism that wasn't among its routes.", "In our DFT code, a finer k-mesh moved barriers and reaction energies by under 0.01 eV on average (under 1%), and by 0.17 eV at most.", "Energies are electronic ones, extrapolated to no smearing, with no zero-point, thermal or entropy terms and no spin–orbit coupling. They hold for this slab and coverage, and the slab's size wasn't varied for this case."], "doubts": ["Some of these results are doubtful; see the notes after them."], "reacting_bonds": {"site_and_mechanism": "at an OH bonded to one Y, with that group's own hydrogen", "bonds_to_form": ["H116–C119", "Zn117–O114"], "bonds_to_break": ["O114–H116", "Zn117–C119"]}, "outcome": "One saddle was found on the path.", "values": [{"quantity": "barrier", "definition": "The energy of the saddle less that of the adsorbed complex. The path itself starts 0.27 eV above the latter, and no barrier between those two was calculated.", "eV": {"r²SCAN+rVV10": 1.39, "HSE06-D3(BJ)": 1.34, "rev-vdW-DF2": 1.22, "RPBE": 1.02}, "agreement": "The slab's 3 methods with dispersion span 0.17 eV, or 12% of r²SCAN+rVV10's value.", "zero_point_term_to_add_eV": {"r²SCAN+rVV10": -0.12}}, {"quantity": "saddle's energy from the gas", "definition": "The energy of the saddle less that of the reactants apart. It's negative where the saddle lies below the gas's level.", "eV": {"r²SCAN+rVV10": 0.26, "HSE06-D3(BJ)": 0.35, "rev-vdW-DF2": 0.41, "RPBE": 1.29}, "agreement": "The slab's 3 methods with dispersion agree on the sign, and span 0.15 eV, or 58% of r²SCAN+rVV10's value. RPBE, without dispersion, has the same sign as r²SCAN+rVV10.", "zero_point_term_to_add_eV": {"r²SCAN+rVV10": -0.07}}, {"quantity": "reverse barrier", "definition": "The energy of the saddle less that of the path's end.", "eV": {"r²SCAN+rVV10": 1.72, "HSE06-D3(BJ)": 1.7, "rev-vdW-DF2": 1.73, "RPBE": 1.76}, "agreement": "The slab's 3 methods with dispersion span 0.03 eV, or 2% of r²SCAN+rVV10's value.", "zero_point_term_to_add_eV": {"r²SCAN+rVV10": -0.17}}, {"quantity": "largest rise", "definition": "Each method's own largest rise from one state to a later one, between the reactants and the products, among the states that it calculated. In r²SCAN+rVV10 it's from the adsorbed complex to the saddle.", "eV": {"r²SCAN+rVV10": 1.39, "HSE06-D3(BJ)": 1.34, "rev-vdW-DF2": 1.22, "RPBE": 1.29}, "agreement": "The slab's 3 methods with dispersion span 0.17 eV, or 12% of r²SCAN+rVV10's value.", "zero_point_term_to_add_eV": {"r²SCAN+rVV10": -0.12}}, {"quantity": "adsorption energy", "definition": "The energy of the adsorbed complex less that of the reactants apart. It's negative where the gas binds, before it reacts. Only places near the reacting sites were searched.", "eV": {"r²SCAN+rVV10": -1.13, "HSE06-D3(BJ)": -1.0, "rev-vdW-DF2": -0.81, "RPBE": 0.26}, "agreement": "The slab's 3 methods with dispersion agree on the sign, and span 0.32 eV, or 28% of r²SCAN+rVV10's value. RPBE, without dispersion, has the opposite sign to r²SCAN+rVV10.", "zero_point_term_to_add_eV": {"r²SCAN+rVV10": 0.05}}, {"quantity": "reaction energy", "definition": "The energy of the products apart less that of the reactants apart. It's negative where the step releases energy. The surface after was relaxed from this path's end, and may not be in its lowest form.", "eV": {"r²SCAN+rVV10": -1.12, "HSE06-D3(BJ)": -1.06, "rev-vdW-DF2": -1.07, "RPBE": -0.72}, "agreement": "The slab's 3 methods with dispersion agree on the sign, and span 0.06 eV, or 5% of r²SCAN+rVV10's value. RPBE, without dispersion, has the same sign as r²SCAN+rVV10.", "zero_point_term_to_add_eV": {"r²SCAN+rVV10": 0.07}}, {"quantity": "reaction energy to the lowest product found", "definition": "The same equation's energy, to the lowest product of a separate search over sites and conformers, which a learned potential proposed and DFT relaxed. No path to that product was calculated. This case's series take this value. Its route or site, before it relaxed: at an OH on Y, with the proton of a neighbour, an OH bonded to one Si and one Y, with the protons on and beside the graft free to move. In it O104 is bonded to Si81, Zn117 and Y110; O111 is bonded to H113, H112 and Y110; H112 is bonded to O111; H113 is bonded to O111; O114 is bonded to H116, Zn117 and Y110; H116 is bonded to O114; Zn117 is bonded to C119, O114 and O104.", "eV": {"r²SCAN+rVV10": -2.29, "HSE06-D3(BJ)": -2.25, "rev-vdW-DF2": -2.06, "RPBE": -1.56}, "agreement": "The slab's 3 methods with dispersion agree on the sign, and span 0.23 eV, or 10% of r²SCAN+rVV10's value. RPBE, without dispersion, has the same sign as r²SCAN+rVV10."}, {"quantity": "reaction energy before anything leaves", "definition": "The energy of the path's end less that of the reactants apart.", "eV": {"r²SCAN+rVV10": -1.46, "HSE06-D3(BJ)": -1.35, "rev-vdW-DF2": -1.32, "RPBE": -0.47}, "agreement": "The slab's 3 methods with dispersion agree on the sign, and span 0.14 eV, or 10% of r²SCAN+rVV10's value. RPBE, without dispersion, has the same sign as r²SCAN+rVV10.", "zero_point_term_to_add_eV": {"r²SCAN+rVV10": 0.1}}, {"quantity": "desorption energy of what leaves", "definition": "The energy of the products apart less that of the path's end. It includes the surface's relaxation afterwards, and no barrier to it was searched for.", "eV": {"r²SCAN+rVV10": 0.34, "HSE06-D3(BJ)": 0.29, "rev-vdW-DF2": 0.25, "RPBE": -0.25}, "agreement": "The slab's 3 methods with dispersion agree on the sign, and span 0.09 eV, or 26% of r²SCAN+rVV10's value. RPBE, without dispersion, has the opposite sign to r²SCAN+rVV10.", "zero_point_term_to_add_eV": {"r²SCAN+rVV10": -0.03}}], "rate_constants": {"about": "log₁₀ of rates in s⁻¹ over one saddle at one site, by harmonic transition-state theory. Each takes its method's energies, and r²SCAN+rVV10's quantum vibrations of the atoms that the zero-point terms cover, with those under 50 cm⁻¹ raised to that. The spread is that of the methods with dispersion. It isn't the whole error, since tunnelling, other paths, anharmonic motion and the other atoms' entropy are left out. None is given where a barrier is too low for the theory, or from a molecule that the method binds by under 3kT. They haven't been checked against measurements, and aren't rates of growth or etching.", "tables": [{"of": "From the gas over the saddle. It's for a free site and an ideal gas at 1 Torr, and holds while adsorbed molecules mostly desorb again. None is given where they would mostly fill the site.", "rates": [{"celsius": 100, "log10_per_second": {"r²SCAN+rVV10": null, "HSE06-D3(BJ)": -3.8, "rev-vdW-DF2": -4.7, "RPBE": -16.5}}, {"celsius": 200, "log10_per_second": {"r²SCAN+rVV10": -2.0, "HSE06-D3(BJ)": -2.9, "rev-vdW-DF2": -3.7, "RPBE": -12.9}, "spread_in_decades": 1.7}, {"celsius": 300, "log10_per_second": {"r²SCAN+rVV10": -1.5, "HSE06-D3(BJ)": -2.3, "rev-vdW-DF2": -2.9, "RPBE": -10.6}, "spread_in_decades": 1.4}, {"celsius": 400, "log10_per_second": {"r²SCAN+rVV10": -1.2, "HSE06-D3(BJ)": -1.9, "rev-vdW-DF2": -2.4, "RPBE": -8.9}, "spread_in_decades": 1.2}]}, {"of": "From the adsorbed complex over the saddle. The molecule can desorb instead, so this doesn't rank gases by how readily they react.", "rates": [{"celsius": 100, "log10_per_second": {"r²SCAN+rVV10": -3.9, "HSE06-D3(BJ)": -3.3, "rev-vdW-DF2": -1.7, "RPBE": null}, "spread_in_decades": 2.2}, {"celsius": 200, "log10_per_second": {"r²SCAN+rVV10": -0.2, "HSE06-D3(BJ)": 0.3, "rev-vdW-DF2": 1.5, "RPBE": null}, "spread_in_decades": 1.7}, {"celsius": 300, "log10_per_second": {"r²SCAN+rVV10": 2.1, "HSE06-D3(BJ)": 2.6, "rev-vdW-DF2": 3.6, "RPBE": null}, "spread_in_decades": 1.5}, {"celsius": 400, "log10_per_second": {"r²SCAN+rVV10": 3.8, "HSE06-D3(BJ)": 4.2, "rev-vdW-DF2": 5.1, "RPBE": null}, "spread_in_decades": 1.3}]}, {"of": "Backwards from the path's end over the saddle. The molecule can desorb instead, so this doesn't rank gases by how readily they react.", "rates": [{"celsius": 100, "log10_per_second": {"r²SCAN+rVV10": -8.6, "HSE06-D3(BJ)": -8.3, "rev-vdW-DF2": -8.8, "RPBE": null}, "spread_in_decades": 0.5}, {"celsius": 200, "log10_per_second": {"r²SCAN+rVV10": -4.2, "HSE06-D3(BJ)": -4.0, "rev-vdW-DF2": -4.3, "RPBE": null}, "spread_in_decades": 0.3}, {"celsius": 300, "log10_per_second": {"r²SCAN+rVV10": -1.3, "HSE06-D3(BJ)": -1.1, "rev-vdW-DF2": -1.4, "RPBE": null}, "spread_in_decades": 0.3}, {"celsius": 400, "log10_per_second": {"r²SCAN+rVV10": 0.8, "HSE06-D3(BJ)": 0.9, "rev-vdW-DF2": 0.7, "RPBE": null}, "spread_in_decades": 0.2}]}]}, "notes": ["The search met a form of the surface 0.03 eV below the one that it began from, and energies count from the lower. A state that doesn't share that form may be too high by about as much.", "In the search for the lowest product the protons around the graft could move. So its bridging O usually keeps an H, with a neighbouring group having lost one instead, and the graft can gain a further bond to the surface. The equation shows neither.", "HSE06-D3(BJ)'s exact exchange is on VASP's coarser grid (PRECFOCK = Fast). "], "states": {"about": "All of these are r²SCAN+rVV10's, unless a key names another method. An atom's number is its place in the cell, and a bonded neighbour is any atom within about 1.3 times the sum of the covalent radii, which at a saddle can be a mere contact. Energies count from the surface before the step, with any arriving gas far away. An imaginary wavenumber is from DFT's curvature along a direction that the optimiser's model gave, so its size is roughly a lower limit. Stiff vibrations are the harmonic ones above 1300 cm⁻¹, of the atoms around the reacting bonds alone. A slab's gap and edges are those of the whole thin slab at its k-points, surface states and underside included, so they aren't the material's own. Where a molecule has no bound empty level, its LUMO is a state of its box. The dipole is the whole cell's, and is positive where its positive end is on top. Bader's charges are from VASP's smooth valence density, in basins that critic2 found, and in tests lay up to 0.23 e from those of our DFT code (about 6% of Si's, and 10% of H's). ", "in_order": [{"state": "the surface before the step", "is": "a minimum", "lengths_Å": {"O114–H116": 0.95}, "stiff_vibrations_per_cm": [3927], "bonded_neighbours_Å": {"O114": "H116 0.95, Y110 2.05", "H116": "O114 0.95"}, "bader_charges_e": {"O114": -1.39, "H116": 0.64}, "gap_eV": {"r²SCAN+rVV10": 5.52, "HSE06-D3(BJ)": 6.48}, "band_edges_from_the_vacuum_eV": {"r²SCAN+rVV10": {"highest_filled": -6.72, "lowest_empty": -1.2}, "HSE06-D3(BJ)": {"highest_filled": -7.6, "lowest_empty": -1.12}}, "dipole_e_Å": 0.38}, {"state": "the arriving gas", "is": "a molecule of ZnC₄H₁₀", "lengths_Å": {"Zn117–C119": 1.93}, "bonded_neighbours_Å": {"Zn117": "C119 1.93, C126 1.93", "C119": "H123 1.10, H124 1.10, C118 1.53, Zn117 1.93"}, "bader_charges_e": {"Zn117": 0.74, "C119": -0.27}, "homo_lumo_gap_eV": {"r²SCAN+rVV10": 5.14, "HSE06-D3(BJ)": 5.56}}, {"state": "the adsorbed complex", "is": "a minimum off the path, the lowest that was found with the gas whole, which may lie at another site", "energy_eV": -1.13, "lengths_Å": {"Zn117–C119": 2.05, "Zn117–O114": 2.03, "C119–Y110": 2.61}, "bonded_neighbours_Å": {"Y110": "O98 2.15, O105 2.16, O114 2.18, O111 2.45, O78 2.63, O104 2.75, H124 2.46, C119 2.61", "O114": "H116 0.96, Zn117 2.03, Y110 2.18", "Zn117": "C126 1.96, C119 2.05, O114 2.03", "C119": "H123 1.11, H124 1.11, C118 1.54, Zn117 2.05, Y110 2.61"}, "bader_charges_e": {"Y110": 2.27, "O114": -1.38, "Zn117": 0.91, "C119": -0.33, "sum over the atoms from the gas": 0.01}, "gap_eV": {"r²SCAN+rVV10": 4.17, "HSE06-D3(BJ)": 4.88}, "dipole_e_Å": 0.11, "other_bonds_since_the_reactants": "Y110–C119 and Y110–H124 formed"}, {"state": "the path's start", "is": "a minimum", "energy_eV": -0.86, "lengths_Å": {"H116–C119": 2.87, "Zn117–O114": 2.13, "O114–H116": 0.96, "Zn117–C119": 1.96}}, {"state": "the saddle", "is": "a saddle", "energy_eV": 0.26, "lengths_Å": {"H116–C119": 1.43, "Zn117–O114": 1.96, "O114–H116": 1.25, "Zn117–C119": 2.19}, "angles_deg": {"O114–H116–C119": 163, "Zn117–C119–H116": 54, "H116–O114–Zn117": 62, "C119–Zn117–O114": 79}, "imaginary_wavenumber_per_cm": 1393, "bonded_neighbours_Å": {"O114": "H116 1.25, Zn117 1.96, Y110 2.09", "H116": "O114 1.25, Zn117 1.77", "Zn117": "H116 1.77, C126 1.95, C119 2.19, O114 1.96", "C119": "H123 1.10, H124 1.10, C118 1.53, Zn117 2.19"}, "bader_charges_e": {"O114": -1.32, "H116": 0.43, "Zn117": 0.94, "C119": -0.31}, "gap_eV": {"r²SCAN+rVV10": 3.87, "HSE06-D3(BJ)": 4.61}, "dipole_e_Å": 0.34}, {"state": "the path's end", "is": "a minimum", "energy_eV": -1.46, "lengths_Å": {"H116–C119": 1.09, "Zn117–O114": 1.76, "O114–H116": 2.85, "Zn117–C119": 3.35}, "bonded_neighbours_Å": {"O114": "Zn117 1.76, Y110 2.09", "H116": "C119 1.09", "Zn117": "O114 1.76, C126 1.91", "C119": "H123 1.09, H116 1.09, H124 1.09, C118 1.52"}, "bader_charges_e": {"O114": -1.3, "H116": -0.03, "Zn117": 0.91, "C119": 0.1}, "gap_eV": {"r²SCAN+rVV10": 5.06, "HSE06-D3(BJ)": 5.77}, "dipole_e_Å": 0.15}, {"state": "the surface after the step", "is": "a minimum", "lengths_Å": {"Zn117–O114": 1.76}, "bonded_neighbours_Å": {"O114": "Zn117 1.76, Y110 2.09", "Zn117": "O114 1.76, C126 1.91"}, "bader_charges_e": {"O114": -1.31, "Zn117": 0.91}, "gap_eV": {"r²SCAN+rVV10": 4.96, "HSE06-D3(BJ)": 5.65}, "band_edges_from_the_vacuum_eV": {"r²SCAN+rVV10": {"highest_filled": -6.41, "lowest_empty": -1.45}, "HSE06-D3(BJ)": {"highest_filled": -6.93, "lowest_empty": -1.28}}, "dipole_e_Å": 0.18}, {"state": "the leaving gas", "is": "a molecule of C₂H₆", "lengths_Å": {"H116–C119": 1.09}, "bonded_neighbours_Å": {"H116": "C119 1.09", "C119": "H124 1.09, H123 1.09, H116 1.09, C118 1.52"}, "bader_charges_e": {"H116": -0.07, "C119": 0.11}, "homo_lumo_gap_eV": {"r²SCAN+rVV10": 8.33, "HSE06-D3(BJ)": 8.75}}]}, "structures": {"about": "Positions in Å of the reacting groups and the atoms that hold them, with the vacuum along +z. The slab is periodic in its plane, so two bonded atoms may be printed a cell apart. The minima and saddles are r²SCAN+rVV10's.", "the path's start": "Y110 2.49 12.89 14.77; O114 3.72 13.34 16.51; H116 3.57 14.08 17.09; Zn117 5.82 13.11 16.79; C118 6.62 15.83 16.27; C119 6.30 14.90 17.45; H120 6.86 16.85 16.60; H121 7.46 15.47 15.68; H122 5.77 15.92 15.58; H123 5.48 15.32 18.04; H124 7.16 14.85 18.13; C125 7.91 11.49 15.52; C126 6.58 11.33 16.29; H127 8.52 12.29 15.94; H128 8.51 10.57 15.53; H129 7.74 11.74 14.47; H130 6.02 10.48 15.90; H131 6.81 11.01 17.32", "the saddle": "Y110 2.41 12.92 14.82; O114 3.52 13.19 16.57; H116 4.26 14.07 17.06; Zn117 5.40 12.75 16.84; C118 5.84 15.63 16.16; C119 5.39 14.86 17.41; H120 6.28 16.61 16.39; H121 6.58 15.08 15.58; H122 4.99 15.82 15.49; H123 4.73 15.48 18.03; H124 6.25 14.66 18.07; C125 7.93 11.79 15.66; C126 6.73 11.35 16.51; H127 8.44 12.65 16.10; H128 8.67 10.99 15.57; H129 7.65 12.08 14.64; H130 6.28 10.44 16.09; H131 7.07 11.03 17.50", "the path's end": "Y110 2.33 12.85 14.86; O114 3.02 12.54 16.80; H116 3.75 15.27 17.21; Zn117 4.69 12.43 17.35; C118 4.72 15.10 15.27; C119 4.59 15.70 16.66; H120 5.54 15.55 14.71; H121 4.94 14.03 15.31; H122 3.81 15.27 14.67; H123 4.43 16.78 16.60; H124 5.50 15.54 17.24; C125 7.45 12.85 16.64; C126 6.55 12.33 17.77; H127 7.28 13.92 16.44; H128 8.51 12.74 16.89; H129 7.28 12.32 15.70; H130 6.80 11.29 18.00; H131 6.74 12.89 18.70"}, "notes_on_the_results": {"doubts": ["On the prepared surface one OH had gained or lost an atom, which the equations don't show."]}, "run_times": ["search for the lowest product with the learned potential PET-MAD and D3(BJ), 4 runs (127 to 143 atoms): 456 to 957 s each on 16 vCPUs (AMD EPYC).", "first guesses at the step's saddles with the learned potential PET-MAD and D3(BJ), 4 runs (127 to 143 atoms): 347 to 660 s each on 16 vCPUs (AMD EPYC, Intel Xeon).", "relaxations with a learned potential, and not DFT, 5 runs (116 to 132 atoms): 39 to 54 s each on one shared H100.", "checks of the proposed structures with the learned potential PET-MAD and D3(BJ), 5 runs (127 to 143 atoms): 53 to 453 s each on 8 vCPUs (AMD EPYC, Intel Xeon).", "r²SCAN+rVV10 relaxation in VASP, with the learned potential PET-MAD choosing the steps (112 atoms): 765 s on 16 vCPUs (AMD EPYC).", "r²SCAN+rVV10 single point in VASP, after a rough start in RPBE, 29 runs (112 to 132 atoms): 283 to 1,660 s each on 32 vCPUs (AMD EPYC, Intel Xeon).", "r²SCAN+rVV10 relaxation of a molecule in VASP, with the learned potential PET-MAD choosing the steps, 9 runs (3 to 31 atoms): 92 to 7,446 s each on 8 vCPUs (AMD EPYC, Intel Xeon).", "r²SCAN+rVV10 single point of a molecule in VASP, after a rough start in RPBE, 5 runs (3 to 31 atoms): 86 to 793 s each on 8 vCPUs (AMD EPYC, Intel Xeon).", "r²SCAN+rVV10 relaxation in VASP, with the learned potential PET-MAD choosing the steps, 25 runs (116 to 132 atoms): 263 to 4,020 s each on 32 vCPUs (AMD EPYC, Intel Xeon).", "search for the step's paths with the learned potential PET-MAD and D3(BJ) (131 atoms): 5,929 s on 16 vCPUs (AMD EPYC).", "searches for saddles and their ends with a learned potential, and not DFT, 3 runs (131 atoms): 57 to 138 s each on one shared H100.", "turning groups about their bonds, with no energies: 4 s on 4 vCPUs (AMD EPYC).", "r²SCAN+rVV10 search for saddles and their ends in VASP, with the learned potential PET-MAD choosing the steps (131 atoms): 24,798 s on 32 vCPUs (AMD EPYC).", "relaxations with the learned potential PET-MAD and D3(BJ) (123 atoms): 165 s on 16 vCPUs (Intel Xeon).", "rev-vdW-DF2 single point in VASP, after a rough start in RPBE, 6 runs (116 to 131 atoms): 353 to 1,056 s each on 16 vCPUs (AMD EPYC, Intel Xeon).", "RPBE single point in VASP, after a rough start in RPBE, 6 runs (116 to 131 atoms): 302 to 728 s each on 16 vCPUs (AMD EPYC, Intel Xeon).", "HSE06-D3(BJ) single point in VASP, after a rough start in RPBE, 6 runs (116 to 131 atoms): 507 to 746 s each on 32 vCPUs (AMD EPYC, Intel Xeon).", "rev-vdW-DF2 single point of a molecule in VASP, after a rough start in RPBE, 2 runs (8 to 15 atoms): 45 to 184 s each on 8 vCPUs (AMD EPYC).", "RPBE single point of a molecule in VASP, after a rough start in RPBE, 2 runs (8 to 15 atoms): 21 to 129 s each on 8 vCPUs (AMD EPYC).", "HSE06-D3(BJ) single point of a molecule in VASP, after a rough start in RPBE, 2 runs (8 to 15 atoms): 32 to 168 s each on 8 vCPUs (AMD EPYC).", "r²SCAN+rVV10 force constants by finite differences in VASP, 5 runs (116 to 131 atoms): 2,305 to 26,355 s each on 32 vCPUs (AMD EPYC, Intel Xeon).", "r²SCAN+rVV10 force constants by finite differences in VASP, 2 runs (8 to 15 atoms): 1,213 to 8,311 s each on 8 vCPUs (AMD EPYC)."]}